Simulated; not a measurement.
{"formula": "K2ZnPo2", "space_group": "Ibam", "property": "spin–orbit splittings at the band edges", "method": {"name": "r²SCAN with spin–orbit coupling", "program": "dft", "known_error": "In our tests on 11 semiconductors with no atom heavier than tellurium, r²SCAN's split-off energies were typically 5% under the measured ones (in Carrier and Wei, arXiv:cond-mat/0403409), while its gaps are usually too narrow, and its spin splittings have had only one test against measurement (Sakano et al., arXiv:1205.3005)."}, "notes": ["The bands, and so the gap, were made self-consistent with spin–orbit coupling, with no atom moved.", "The crystal has an inversion, which with time reversal keeps every level twofold, so no band's spins are split.", "The remaining notes are on the crystal's structure and ground state.", "Nearly all the compounds of Po from which the hull is built are copies of like elements' compounds, so a missing competing phase is likelier than usual.", "Without spin–orbit coupling, the gap in r²SCAN+rVV10 of a compound of Pb, Bi or Po can be far wider than the real one, as it is in PbTe and Bi₂Te₃.", "With spin–orbit coupling a gap in r²SCAN+rVV10 is usually too narrow, so it needn't be nearer the real one than the gap without."], "values": {"r²SCAN_gap_without_the_coupling_eV": 1.82, "r²SCAN_gap_with_the_coupling_eV": 1.17, "valence_top_at": "Γ", "conduction_bottom_at": "Γ", "valence_spin_splitting_meV": 0, "valence_spin_splitting_coefficient_α_eV_Å": 0, "conduction_spin_splitting_meV": 0, "conduction_spin_splitting_coefficient_α_eV_Å": 0}, "structure": {"cell": {"a": 7.366, "b": 14.282, "c": 7.067}, "sites": [["K", "8j", 0.1871, 0.3615, 0], ["Zn", "4a", 0, 0, 0.25], ["Po", "8j", 0.1973, 0.1101, 0]], "relaxed_in": "r²SCAN+rVV10", "starting_structure": "a guess, made by putting other elements into another crystal's structure, with its cell estimated from like compounds, by learned potentials and a fit to DFT's volumes"}, "ground_state": {"method": "r²SCAN+rVV10", "program": "dft", "energy_above_hull_meV_per_atom": 0, "magnetic_order": "none"}, "notes_on_the_results": {"notes": ["Without the coupling, the valence edge at Γ has three levels within 77 meV. With it, the second pair of levels there lies 19 meV lower than the first, and the third 874 meV lower. The closest fit to one threefold level has a split-off energy of 863 meV. That doesn't count as a value, since without the coupling another level lies 360 meV lower, and the coupling here may be strong enough to mingle the two.", "Without the coupling, the conduction edge isn't a threefold level that lies clear of the other bands, so it gets no split-off energy."]}, "run_times": {"this_property": ["r²SCAN single point, 2 runs (10 atoms): 16 s (120 k-points) and 23 s (32 k-points) on 4 vCPUs.", "r²SCAN single point with band energies, 2 runs (10 atoms, 32 k-points): 31 s (bands at 4 k-points) and 49 s (bands at 30 k-points) on 4 vCPUs (Intel Xeon).", "r²SCAN+SOC single point with band energies (10 atoms, 32 k-points, with a search for the band edges over many further k-points): 1.9 min on 16 vCPUs (AMD EPYC).", "Together these used 39 vCPU-minutes."]}}